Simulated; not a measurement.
{"formula": "AgAu", "space_group": "Pmma", "property": "plasma frequency and Fermi velocity", "method": {"name": "r²SCAN", "program": "The DFT code and BoltzTraP2 26.3.1", "known_error": "In our tests on 28 metals, its plasma frequencies missed the measured ones by 13% in the median and were mostly too high, most of all in the magnets Fe and FeSn, at 1.7 and 2.6 times the measured."}, "notes": ["BoltzTraP2 interpolated the bands from 470 irreducible k-points. The sums over the Fermi surface are at 300 K, without spin–orbit coupling. The plasma frequency is Drude's, unscreened. All electrons are taken to have one mean free path λ, which isn't calculated. Correlations that make electrons heavier are left out."], "values": {"plasma_frequency_eV": 8.2, "rms_fermi_velocity_1e5_m_per_s": 13.5, "resistivity_times_mean_free_path_1e-16_ohm_m2": 10.1, "lowest_plasma_frequency_eV": 7.89, "highest_plasma_frequency_eV": 8.38, "resistivity_times_mean_free_path_along_best_axis_1e-16_ohm_m2": 9.73, "resistivity_times_mean_free_path_along_worst_axis_1e-16_ohm_m2": 10.6}, "measured": ["Measured on Au0.5Ag0.5 (alloy, Fm-3m): plasma energy 9.02 eV (film, Drude term of a Drude plus two-critical-point model)."], "structure": {"cell": {"a": 4.802, "b": 2.862, "c": 5.069}, "sites": [["Ag", "2e", 0.25, 0, 0.1646], ["Au", "2f", 0.25, 0.5, 0.6663]], "relaxed_in": "r²SCAN", "starting_structure": "a calculated one from the Alexandria database"}, "ground_state": {"method": "r²SCAN", "program": "dft", "energy_above_hull_meV_per_atom": 7, "magnetic_order": "none"}, "notes_on_the_results": {"notes": ["The plasma frequency is 8.38 eV along a, 8.33 along b and 7.89 along c, with a root mean square of 8.20. On their own k-mesh, these sums have 0.25 states per eV and atom at the Fermi level.", "The resistivity times λ is 9.73 × 10⁻¹⁶ Ω m² along b, 10.0 along a and 10.6 along c, with a harmonic mean of 10.1.", "The remaining notes are on the crystal's structure and ground state.", "The crystal lies 7 meV per atom above another structure of this formula, one built by analogy with a form of CuAu, in space group P4/mmm."]}, "run_times": {"this_property": ["r²SCAN single point with band energies, 3 runs (4 atoms, 600 k-points): from 13 s (bands at 184 k-points) to 21 s (bands at 320 k-points) on 4 vCPUs (Intel Xeon), summing to 53 s.", "BoltzTraP2, band interpolation and Boltzmann transport, 2 runs (4 atoms, 4 bands): 7 s (184 irreducible k-points) and 8 s (470 irreducible k-points) on 4 vCPUs (AMD EPYC).", "Together these used 4.5 vCPU-minutes."]}}